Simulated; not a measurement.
{"formula": "C24H32N6NiO12", "space_group": "P-1", "property": "orbital make-up of the electronic states", "method": {"name": "r²SCAN+rVV10, with Löwdin's projections of the states", "program": "our DFT code", "known_error": "In our tests on 61 crystals, our DFT code and VASP agreed within 0.05 eV on a centre and 1 point on a share nine times in ten, but another choice of orbitals often changes a share by 10 to 60% of itself, and typically moves a centre by 0.1 eV, or by 0.3 for an early metal's d and 0.7 for a metal's p."}, "notes": ["Our DFT code projects the states on free atoms' orbitals, made orthogonal by Löwdin's method, and our own script averages over energy, so counts and shares are approximate.", "A shell's centre is the mean energy of the middle 80% of its filled states, over all its element's atoms, and its marks are the means around their 10% and 90% points. Its count includes its share of the bonds, so a formally empty shell has one too.", "Energies are from the valence-band top, and states are counted down to −12 eV. A shell may have gaps between its marks, so its centre is a mean and needn't be a level. Weight in a distant band can pull a mark far out, and the centre too.", "The shares of the highest filled and the lowest empty state are means over any states that are degenerate with them. Those within 0.3 eV can differ, since a flatter band nearby can outweigh that state.", "The rest of the states lies in shells that aren't named, such as most elements' outer s, or in no orbital, as between the atoms. Most metals' empty p shells aren't projected on, so their neighbours' counts and shares take in part of that weight.", "The remaining notes are on the crystal's structure and ground state.", "Without a U, the gap in r²SCAN+rVV10 of a compound with moments on an open d shell can be several times too narrow.", "r²SCAN+rVV10 can choose the wrong magnetic order, or give one to a crystal that really has none."], "caution": "Some of these results are doubtful; see the notes after them.", "values": {"filled_shells": {"N 2p": {"electrons_per_atom": 3.5, "centre_eV": -5.97, "lower_mark_eV": -9.9, "upper_mark_eV": -1.4}, "H 1s": {"electrons_per_atom": 0.6, "centre_eV": -6.44, "lower_mark_eV": -10.0, "upper_mark_eV": -3.8}, "Ni 3d": {"electrons_per_atom": 8.3, "centre_eV": -1.44, "lower_mark_eV": -4.2, "upper_mark_eV": -0.3}, "C 2p": {"electrons_per_atom": 2.4, "centre_eV": -5.93, "lower_mark_eV": -9.0, "upper_mark_eV": -2.5}, "O 2p": {"electrons_per_atom": 4.7, "centre_eV": -4.26, "lower_mark_eV": -8.2, "upper_mark_eV": -1.7}}, "shares_within_0.3_eV_of_the_valence_band_top_percent": {"Ni 3d": 38, "O 2p": 36, "N 2p": 16, "C 2p": 4, "H 1s": 2, "the rest": 5}, "shares_within_0.3_eV_of_the_conduction_band_bottom_percent": {"C 2p": 74, "N 2p": 16, "H 1s": 4, "O 2p": 1, "the rest": 5}, "shares_of_the_highest_filled_state_percent": {"Ni 3d": 33, "N 2p": 30, "O 2p": 22, "C 2p": 5, "H 1s": 3, "the rest": 7}, "shares_of_the_lowest_empty_state_percent": {"C 2p": 75, "N 2p": 14, "H 1s": 4, "O 2p": 1, "the rest": 5}, "other_spins_edge_below_the_valence_band_top_eV": 0.34, "other_spins_edge_above_the_conduction_band_bottom_eV": 0.0, "top_and_bottom_have_opposite_spins": false}, "structure": {"cell": {"a": 8.443, "b": 8.703, "c": 9.613, "alpha": 85.36, "beta": 67.56, "gamma": 86.84}, "sites": [["N", "2i", 0.1203, 0.103, 0.1253], ["N", "2i", 0.4796, 0.209, 0.7049], ["N", "2i", 0.483, 0.7559, 0.5467], ["H", "2i", -0.0191, 0.4693, 0.6614], ["H", "2i", 0.0371, 0.7976, 0.6714], ["H", "2i", 0.0251, 0.3186, 0.0793], ["H", "2i", 0.076, 0.0368, 0.3554], ["H", "2i", 0.109, 0.3337, 0.7195], ["H", "2i", 0.1329, 0.3552, 0.5265], ["H", "2i", 0.2157, 0.2604, 0.939], ["H", "2i", 0.2258, 0.5307, 0.83], ["H", "2i", 0.2918, 0.5742, 0.3616], ["H", "2i", 0.3323, 0.0214, 0.1824], ["H", "2i", 0.3313, 0.5788, 0.0675], ["H", "2i", 0.3753, 0.0559, -0.0119], ["H", "2i", 0.3813, 0.1352, 0.7259], ["H", "2i", 0.4214, 0.1645, 0.4768], ["H", "2i", 0.4493, 0.7252, 0.7715], ["H", "2i", 0.4778, 0.7712, 0.2121], ["Ni", "1a", 0, 0, 0], ["C", "2i", 0.0064, 0.0883, 0.287], ["C", "2i", 0.1096, 0.4162, 0.6276], ["C", "2i", 0.1543, 0.0028, 0.6807], ["C", "2i", 0.1496, 0.2618, 0.0611], ["C", "2i", 0.2462, 0.3634, 0.1209], ["C", "2i", 0.2387, 0.5379, 0.5985], ["C", "2i", 0.256, 0.843, 0.0773], ["C", "2i", 0.2801, 0.0117, 0.0953], ["C", "2i", 0.2823, 0.5832, 0.717], ["C", "2i", 0.3172, 0.6084, 0.4568], ["C", "2i", 0.405, 0.6903, 0.6875], ["C", "2i", 0.4409, 0.7208, 0.4302], ["O", "2i", 0.1315, 0.8107, 0.0454], ["O", "2i", 0.1889, 0.0344, 0.7935], ["O", "2i", 0.2447, 0.0368, 0.5466], ["O", "2i", 0.2669, 0.337, 0.2392], ["O", "2i", 0.2956, 0.4865, 0.0282], ["O", "2i", 0.3675, 0.7462, 0.0908]], "relaxed_in": "r²SCAN+rVV10", "starting_structure": "a measured one from the Crystallography Open Database"}, "ground_state": {"method": "r²SCAN+rVV10", "program": "our DFT code", "energy_above_hull_meV_per_atom": 148, "magnetic_order": "ferromagnetic", "kind_of_order_is_decided_in_this_method": false}, "notes_on_the_results": {"notes": ["What a shell has below the lowest energy that is counted, as in the 2s bands of N, O and F, is left out, so its count can be short. That limit may run through a band here, so the marks and centres of H 1s may depend on it.", "The remaining notes are on the crystal's structure and ground state.", "Its volume ends 6% smaller than in the measured structure from which it began. The calculation leaves out thermal and zero-point expansion.", "The magnetic order is undecided, since the lowest states are too close to rank with confidence. The spins lie 8.4 Å or more apart and hardly couple, so they would be paramagnetic at all but the lowest temperatures."]}, "run_times": {"this_property": ["Our DFT code, r²SCAN+rVV10 single point with density of states (75 atoms, 36 k-points, 7×7×7 k-mesh for the density of states, spin-polarised): 11 min on 16 vCPUs (Intel Xeon)."]}}